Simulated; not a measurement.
{"formula": "FeCoGaAl", "space_group": "I-4m2", "property": "Bader charges", "method": {"name": "r²SCAN, with Bader's analysis of the density", "program": "our DFT code", "known_error": "In our tests on over 100 crystals, our DFT code's and VASP's mean charges of an element differed by 0.01 e in the median, and by about 0.3 e at most, in perchlorates, where our DFT code's match a calculation with all the electrons."}, "notes": ["A Bader charge is not an oxidation state: in a salt it's usually smaller, and in an alloy it also counts how the atoms share the space.", "Our own script averages the atoms' charges, and gives any maximum of the density on a bond between two like atoms of a non-metal or metalloid to those atoms.", "Electrons between the atoms, as in an electride, count as an atom's unless the density has a maximum there.", "The remaining notes are on the crystal's structure and ground state.", "r²SCAN puts the magnetic metals Cr, Fe and Co too low in energy beside many of their compounds, so one that has been made can seem unstable, most of all where that element is among its competing phases.", "r²SCAN can give a metal moments that are too large, or that the real one lacks, and can choose the wrong order."], "caution": "The crystal's structure or ground state is in some doubt; see the notes after the results.", "structure": {"cell": {"a": 3.903, "c": 6.315}, "sites": [["Fe", "2a", 0, 0, 0], ["Co", "2b", 0, 0, 0.5], ["Ga", "2c", 0, 0.5, 0.25], ["Al", "2d", 0, 0.5, 0.75]], "relaxed_in": "r²SCAN", "starting_structure": "a calculated one from the Alexandria database"}, "values": {"mean_charges_e": {"Fe": -0.71, "Co": -1.08, "Ga": -0.03, "Al": 1.81}, "mean_basin_volumes_Å3": {"Fe": 14.3, "Co": 15.0, "Ga": 12.8, "Al": 6.0}}, "ground_state": {"method": "r²SCAN", "program": "our DFT code", "energy_above_hull_meV_per_atom": 101, "magnetic_order": "antiferromagnetic"}, "notes_on_the_results": {"notes": ["The remaining notes are on the crystal's structure and ground state.", "The crystal's relaxation began in space group F-43m with 4 atoms in the primitive cell, and didn't keep that symmetry.", "Against the structure on which the magnetic orders were first compared, the lowest one's relaxation strains the crystal by up to 9.7%."]}, "run_times": {"this_property": ["Our DFT code, r²SCAN single point with Bader charges (8 atoms, 968 k-points, spin-polarised): 2.0 min on 4 vCPUs (Intel Xeon)."]}}